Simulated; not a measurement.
{"formula": "Rb2WO4", "space_group": "C2/m", "property": "point defect", "of": {"defect": "interstitial Rb"}, "method": {"name": "DD-RSH-CAM supercell at one k-point, with the atoms held where r²SCAN left them after a search in PBEsol, and corrected for its size", "program": "VASP 6.6.1, with our DFT code for the band gap and the permittivities, and pydefect 0.10.1 for the correction"}, "notes": ["Charges from +1 to −1 were calculated, in a supercell of 56 atoms whose images lie 10.1 Å apart. There, at one mean-value k-point, away from Γ, VASP relaxed seven defect structures with PBEsol, and then, with r²SCAN, the best at each charge that the defect held. A relaxation stops, often at its first step in the second functional, once it is predicted to gain under 4 meV more in the first or 8 meV in the second, and that gain is counted. One that runs out of steps may have up to 50 meV left. The size correction (after Kumagai and Oba) uses a static permittivity of 5.0 to 8.0 by axis.", "VASP then ran DD-RSH-CAM on four of the defect's structures and on the perfect cell, with the atoms held. Those are the states that were stable in r²SCAN or might become so, and the hybrid hasn't tested any other charge. The valence-band top is the perfect cell's highest level, moved by r²SCAN's step from its k-point to the true top, and the gap of 8.7 eV is DD-RSH-CAM's by our DFT code. These values leave out spin–orbit coupling, which hardly changes the ground state's gap. DD-RSH-CAM's share of exact exchange falls from 100% at short range to 39% at long range, which is the inverse of the crystal's electronic permittivity, and is half way between at 0.4 Å. Where a band edge is made of d levels whose shell isn't full, DD-RSH-CAM's gap can be far too wide: by 1 to 3 eV in the monoxides from MnO to NiO (Liu et al., 2020, J. Phys.: Condens. Matter 32, 015502). In our tests it is 0.7 eV too wide in TiO₂, whose shell is empty, and in LiCoO₂, whose cobalt has no moment, it is 6.5 eV where HSE06 gives 4.2.", "A charge more negative than 0 would be unusual for this defect, and isn't counted.", "Only its likeliest places were calculated, so a lower one may have been missed. Only the nearest neighbours are listed, so longer bonds may be left out.", "The remaining notes are on the crystal's structure and ground state.", "In a wide-gap oxide of Ti, V, Nb, Ta, Mo or W, the gap in r²SCAN is typically 0 to 15% below the measured edge of absorption, by our tests."], "caution": "Some of these results are doubtful; see the notes after them.", "structure": {"cell": {"a": 12.874, "b": 6.27, "c": 7.874, "beta": 115.82}, "sites": [["Rb", "4i", 0.0104, 0, 0.2368], ["Rb", "4i", 0.3444, 0, 0.2553], ["W", "4i", 0.3257, 0, 0.7774], ["O", "4i", 0.1746, 0, 0.6258], ["O", "4i", 0.4097, 0, 0.6472], ["O", "8j", 0.1421, 0.2681, 0.0782]], "relaxed_in": "r²SCAN", "starting_structure": "a measured one from the Crystallography Open Database"}, "values": {"host_band_gap_eV": 8.74, "stable_charges": [1, 0], "further_charges_may_be_stable": true, "transition_levels": [{"charges": "+1/0", "above_valence_band_eV": 7.37, "below_conduction_band_eV": 1.37}]}, "ground_state": {"method": "r²SCAN", "program": "our DFT code", "energy_above_hull_meV_per_atom": 0, "magnetic_order": "none"}, "notes_on_the_results": {"notes": ["As the Fermi level rises through the gap, the defect's charge seems to go from +1 to 0, then −1. (+1/0) lies 7.37 eV above the valence-band top and 1.37 eV below the conduction-band bottom. (0/−1) isn't settled, and came out 8.11 eV above the valence-band top and 0.64 eV below the conduction-band bottom.", "Counting from the valence-band top, the study from r²SCAN's energies, in HSE06's gap of 6.2 eV, has (+1/0) at 4.73 eV. That puts (+1/0) 1.44 eV below HSE06's conduction-band bottom. That study's energy at a charge of 0 isn't plain r²SCAN's, whose self-interaction tends to spread a carrier. The trapped electron's energy is taken from its orbital, as calculated in the same structure without that carrier.", "At a charge of +1, it has 4 O at 2.67 Å and 4 Rb at 3.09 to 3.12 Å. At a charge of 0, with one unpaired electron and 78% of the atoms' spin on one W, it has 4 O at 2.64 to 2.70 Å and 4 Rb at 3.06 to 3.15 Å. At a charge of −1, it has 4 O at 2.62 to 2.71 Å and 4 Rb at 3.03 to 3.18 Å, and 2 O atoms have moved 0.6 to 0.8 Å off their sites.", "At a charge of −1, DD-RSH-CAM leaves a force of 1.1 eV/Å, net of any in the perfect cell, on an atom, so that state might gain up to some tenths of an eV by relaxing. With self-interaction taken out, the study in r²SCAN traps an electron 1.44 eV from the conduction-band bottom, at a charge of 0. Methods can differ by half an eV or more on such a carrier, even on one structure.", "At a charge of −1 the defect has more electrons than its kind usually holds. The extra electrons may be trapped on the host's atoms beside it, and no run shows whether they would be lower if trapped far away.", "No starting structure put a second electron into the first one's distortion, so a state with two may lie lower than any here, which would deepen its level or add one."], "on_the_method": {"known_error": "This sort of defect wasn't checked systematically, but donors' levels deeper than 0.1 eV were 0.4 eV from measured ones on average, and anion vacancies' 0.2 eV."}}, "run_times": {"this_property": ["Our DFT code, r²SCAN DFPT permittivity and Born charges with their ground state (14 atoms, 36 k-points, further k-points of its own for the field's response): 13 s on 16 vCPUs (AMD EPYC).", "Our DFT code, RPA@r²SCAN dielectric matrix at one q-point with its ground state (14 atoms, 3 k-points, 1,193 empty bands, 150 eV screening cutoff): 26 s on 16 vCPUs (AMD EPYC).", "Our DFT code, DD-RSH-CAM single point (14 atoms, 3×3×3 k-mesh): 55 s on 16 vCPUs (AMD EPYC).", "Our DFT code, DD-RSH-CAM's screened stand-in single point with band energies (14 atoms, 3×3×3 k-mesh, bands at 3 k-points): 85 s on 16 vCPUs (Intel Xeon).", "Our DFT code, r²SCAN single point (14 atoms, 36 k-points): 11 s on 4 vCPUs (Intel Xeon Platinum 8259CL).", "Our DFT code, HSE06 single point with band energies (14 atoms, 3×3×3 k-mesh, bands at 3 k-points): 88 s on 16 vCPUs (Intel Xeon).", "Our DFT code, r²SCAN single point with band energies (14 atoms, 75 k-points, bands at 4 k-points): 16 s on 4 vCPUs (Intel Xeon 6975P-C).", "Our DFT code, r²SCAN DFPT Γ-point phonons, permittivity and Born charges with their ground state (14 atoms, 36 k-points, further k-points of its own for the field's response): 51 s on 4 vCPUs (Intel Xeon 6975P-C).", "pydefect, finite-size charge corrections, 16 runs: 2 to 3 s each on 4 vCPUs, summing to 33 s.", "Its runs, timed or not, include those on the perfect crystal, and the semilocal search for the defect's structures."]}}